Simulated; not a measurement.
{"property": "local vibrational modes of a defect", "host": "bulk 2H-WSe₂", "formula": "WSe2", "defect": "an interstitial H", "symbol": "H_i", "charge": "+1", "space_group_of_the_host": "P6_3/mmc", "series": ["Local modes of an interstitial atom in bulk 2H-WSe₂", "Local modes of H_i in bulk 2H-WSe₂, by charge", "Local modes of H_i(+1) across hosts"], "method": "Every value is calculated by DFT, and not measured, in the plane-wave PAW program VASP 6.6.1, and is in the meta-GGA r²SCAN unless it's under another method's name. The cell has 72 sites, on the measured lattice (Schutte et al., Journal of Solid State Chemistry, 1987, doi:10.1016/0022-4596(87)90057-0), with one mean-value k-point, a cutoff of 500 eV and the PAW files H_GW, Se_GW and W_sv_GW. Its charge has a uniform background, and its forces no correction for that. Each run began with a rough one in PBEsol, from neutral atoms, whose mismatch in charge can set off a BRMIX warning there. The form and spin that it starts from were the lowest at this charge in HSE06, in a search of many sites, shapes and spins in our DFT code, on an earlier build, in which this charge is stable for some Fermi levels. That leaves out states whose carrier spreads into the host's bands. Such a search misses a lower form in about 4% of cases. r²SCAN relaxed that start, and moved the light atom (H#1) by ±0.02 Å along three axes. The other force constants began as the perfect supercell's in r²SCAN, with guessed springs for new bonds. Those that a local mode needs were then calculated, by further moves along it, until at least 95% of it lay along calculated moves. That analysis is by our own code. To compare methods, the screened hybrid HSE06 and the GGAs PBEsol and RPBE were each set to relax the defect in that cell, and to move it there along the highest of those modes, up to three (only the highest of a degenerate set), allowing for a small change in their shape. All keep that one lattice. Each method's own would change its values. There is no dispersion term, spin–orbit coupling, temperature or zero-point expansion of the lattice.", "lab_check": "For modes of H, r²SCAN passed a check against 43 measured lines, mostly stretches, in Si, Ge, III–V and II–VI compounds and oxides. Taking the anharmonic fundamental where one is given, it was 3.3% off on average and 12% at worst, and its changes between defects in one host were 15% off, with the right sign in all 61 that were over 3%. Ten of those stretches have only a harmonic value, which was 5% too high on average. With the same anharmonic shifts, HSE06 was about 4% off (mostly too high), PBEsol 6% (mostly too low) and RPBE 3%. Over both H and heavier atoms, 45 isotope shifts were 4.6% off. Most of the measured lines were read in abstracts, reviews and tables, and no mode in a gap of the host's bands was among them.", "known_error": "In 95 defects in oxides, nitrides and other crystals with wide gaps, a cell of about twice this size changed local modes by 0.5% on average and 2.6% at most, but for one that relaxed otherwise. A 2×2×2 k-mesh changed those of about 120 defects by 0.2% on average and 3% at most. Harder PAW files at 950 eV changed 115 defects' modes by 0.5% on average and 7% at most. Moving every atom changed three defects' by at most 0.2%. A mode near a band's edge can count as local in one cell and not in another, and one can be missed if it's weakly localised, above all in a gap, or if it lies mostly on a displaced neighbour. Under 1,000 cm⁻¹ HSE06's values, which come from its forces, are now and then rough. ", "definitions": "A local mode here lies outside the perfect crystal's phonon bands (over 1% above their top, or in a gap and 2.5% clear of them), and has at least 30% of its kinetic energy on the light atoms and their neighbours. The defect's other atoms may have modes of their own, which are given apart, and only where they were calculated and lie over 2% above the bands. The point group is that of the atoms within about 3 Å of the defect, to 0.05 Å. Modes that it makes degenerate are given as one, at their mean, since the cell's shape and its k-points can split them, and can lower the point group too. Wavenumbers are harmonic unless they're called anharmonic, and are for each element's commonest isotope. Whether a mode shows in infrared absorption or Raman scattering isn't calculated. A light atom's force constants and own wavenumbers are with every other atom held, along its three principal axes, and aren't lines of a spectrum. Its quartiles are those of the wavenumbers among which its kinetic energy along that axis is shared once all atoms move. Inside the host's bands these are rough, since they rest mostly on the perfect crystal's force constants, and are no sharp lines. A small v is a vacancy.", "structure_in_r²SCAN": {"shape": "One H lies between the sites, with 3 W at 1.91 Å.", "point_group": "D3h", "atoms_Å": {"H#1": "0.000 0.000 0.000", "W#2": "-1.650 -0.955 0.000", "W#3": "0.006 1.911 0.000", "W#4": "1.660 -0.954 0.001"}, "largest_force_left_eV/Å": 0.008}, "electrons_in_r²SCAN": {"net_spin_μB": 0, "least_gap_within_one_spin_at_the_k_point_eV": 1.54, "energies_of_other_net_spins_above_it_unrelaxed_eV": {"2 μB": 1.56}}, "top_of_the_host's_phonon_bands_in_r²SCAN": "313 cm⁻¹, from the force constants of a perfect cell of 120 sites. Those lack the long-range field of the longest longitudinal optical waves, which may lie higher, or in a gap. Without that field a gap among the optical bands can also close, and a mode in it then isn't listed.", "local_modes": [{"r²SCAN_wavenumber_cm⁻¹": 1351, "degeneracy": 2, "split_in_this_cell_into_cm⁻¹": [1353, 1349], "lies": "331% above the host's phonon bands", "shares_of_its_kinetic_energy": {"H#1": 1.0}, "isotopes_in_r²SCAN": [{"change": "D in place of H at H#1", "wavenumber_cm⁻¹": 957, "shift_cm⁻¹": -394.0, "ratio_of_H's_to_D's": 1.412}], "by_method_cm⁻¹": {"r²SCAN": 1353, "HSE06": 1370, "PBEsol": 1355, "RPBE": 1347}, "methods'_range_as_%_of_their_mean": 1.7}, {"r²SCAN_wavenumber_cm⁻¹": 791, "degeneracy": 1, "lies": "153% above the host's phonon bands", "shares_of_its_kinetic_energy": {"H#1": 0.99}, "moves_for_a_longest_of_1": {"H#1": "0.00 0.00 -1.00"}, "direction_of_H#1's_move": "0° from the c axis", "isotopes_in_r²SCAN": [{"change": "D in place of H at H#1", "wavenumber_cm⁻¹": 562, "shift_cm⁻¹": -229.1, "ratio_of_H's_to_D's": 1.408}], "by_method_cm⁻¹": {"r²SCAN": 791, "HSE06": 774, "PBEsol": 702, "RPBE": 723}, "methods'_range_as_%_of_their_mean": 11.9}], "light_atoms_in_r²SCAN": [{"atom": "H#1", "neighbours_Å": {"W#2": 1.907, "W#3": 1.911, "W#4": 1.914}, "principal_axes": [{"axis": "0.60 -0.80 0.00", "force_constant_eV/Å²": 6.77, "own_wavenumber_cm⁻¹": 1352, "quartiles_cm⁻¹": [1350, 1350, 1350]}, {"axis": "-0.80 -0.60 0.00", "force_constant_eV/Å²": 6.72, "own_wavenumber_cm⁻¹": 1347, "quartiles_cm⁻¹": [1350, 1350, 1350]}, {"axis": "0.00 0.00 1.00", "force_constant_eV/Å²": 2.3, "own_wavenumber_cm⁻¹": 788, "quartiles_cm⁻¹": [790, 790, 790]}], "harmonic_zero_point_energy_saved_by_D_meV": 63}], "bonds_by_method_Å": {"mean from H#1 to W#2, W#3 and W#4": {"r²SCAN": 1.911, "HSE06": 1.913, "PBEsol": 1.913, "RPBE": 1.915}}, "host_crystal": {"primitive_cell_Å": ["3.2820 0.0000 0.0000", "-1.6410 2.8423 0.0000", "0.0000 0.0000 12.9600"], "supercell_matrices": {"72 sites": [[-2, 2, 0], [-4, -2, 0], [1, 0, 1]]}}, "run_times": ["r²SCAN relaxation, force constants and local modes, in VASP, in the small cell (73 atoms): 1,266 s on 16 vCPUs (AMD EPYC).", "HSE06 relaxation and displacements, in VASP, in the small cell (73 atoms): 4,029 s on 32 vCPUs (Intel Xeon).", "PBEsol relaxation and displacements, in VASP, in the small cell (73 atoms): 472 s on 16 vCPUs (AMD EPYC).", "RPBE relaxation and displacements, in VASP, in the small cell (73 atoms): 321 s on 16 vCPUs (AMD EPYC).", "r²SCAN single point at another spin, in VASP, in the small cell (73 atoms): 136 s on 32 vCPUs (Intel Xeon)."]}